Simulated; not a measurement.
{"formula": "Li7CoN4", "space_group": "P4_2/nmc", "property": "spin–orbit splittings at the band edges", "method": {"name": "r²SCAN with spin–orbit coupling", "program": "dft", "known_error": "In our tests on 11 semiconductors with no atom heavier than tellurium, r²SCAN's split-off energies were typically 5% under the measured ones (in Carrier and Wei, arXiv:cond-mat/0403409), while its gaps are usually too narrow, and its spin splittings have had only one test against measurement (Sakano et al., arXiv:1205.3005)."}, "notes": ["The bands, and so the gap, were made self-consistent with spin–orbit coupling, with no atom moved.", "The crystal has an inversion, which with time reversal keeps every level twofold, so no band's spins are split.", "Coordinates of k are in the reciprocal axes of the conventional cell."], "caution": "The crystal's structure or ground state is in some doubt; see the notes after the results.", "structure": {"origin_choice": 2, "cell": {"a": 6.657, "c": 4.779}, "sites": [["Li", "2a", 0.75, 0.25, 0.75], ["Li", "4d", 0.25, 0.25, 0.1492], ["Li", "8f", 0.011, 0.989, 0.25], ["Co", "2b", 0.75, 0.25, 0.25], ["N", "8g", 0.25, 0.5244, 0.9582]], "relaxed_in": "r²SCAN", "starting_structure": "a guess, made by putting other elements into another crystal's structure, and relaxing or resizing it with learned potentials"}, "values": {"r²SCAN_gap_without_the_coupling_eV": 0.41, "r²SCAN_gap_with_the_coupling_eV": 0.42, "valence_top_at": "Γ", "conduction_bottom_at": "near k = (0.46, 0, 0.25)", "valence_spin_splitting_meV": 0, "valence_spin_splitting_coefficient_α_eV_Å": 0, "conduction_spin_splitting_meV": 0, "conduction_spin_splitting_coefficient_α_eV_Å": 0}, "ground_state": {"method": "r²SCAN", "program": "dft", "energy_above_hull_meV_per_atom": 0, "magnetic_order": "none"}, "notes_on_the_results": {"notes": ["Without the coupling, neither edge is a threefold level that lies clear of the other bands, so no split-off energy is given.", "The remaining notes are on the crystal's structure and ground state.", "In r²SCAN, a gap as narrow as this crystal's is often half the real one, or less."]}, "run_times": {"this_property": ["r²SCAN+SOC single point with band energies (24 atoms, 72 k-points, with a search for the band edges over many further k-points): 12 s on 16 vCPUs (Intel Xeon)."]}}